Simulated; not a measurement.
{"formula": "C15H16N2O4", "space_group": "P-1", "property": "spin–orbit splittings at the band edges", "method": {"name": "r²SCAN with spin–orbit coupling", "program": "dft", "known_error": "In our tests on 11 semiconductors with no atom heavier than tellurium, r²SCAN's split-off energies were typically 5% under the measured ones (in Carrier and Wei, arXiv:cond-mat/0403409), while its gaps are usually too narrow, and its spin splittings have had only one test against measurement (Sakano et al., arXiv:1205.3005)."}, "notes": ["The bands, and so the gap, were made self-consistent with spin–orbit coupling, with no atom moved.", "The crystal has an inversion, which with time reversal keeps every level twofold, so no band's spins are split.", "Coordinates of k are in the reciprocal axes of the conventional cell.", "The remaining notes are on the crystal's structure and ground state.", "In a crystal of molecules, the gap in r²SCAN+rVV10 was typically 35 to 45% narrower than by G₀W₀ in our tests."], "values": {"r²SCAN_gap_without_the_coupling_eV": 2.78, "r²SCAN_gap_with_the_coupling_eV": 2.78, "valence_top_at": "zone-boundary point k = (0.5, 0.5, 0)", "conduction_bottom_at": "zone-boundary point k = (0.5, 0, 0.5)", "valence_spin_splitting_meV": 0, "valence_spin_splitting_coefficient_α_eV_Å": 0, "conduction_spin_splitting_meV": 0, "conduction_spin_splitting_coefficient_α_eV_Å": 0}, "structure": {"cell": {"a": 5.237, "b": 10.982, "c": 11.508, "alpha": 79.2, "beta": 81.87, "gamma": 80.09}, "sites": [["C", "2i", 0.023, 0.4695, 0.1792], ["C", "2i", 0.0564, 0.4183, 0.307], ["C", "2i", 0.0804, 0.7162, 0.5147], ["C", "2i", 0.0906, 0.0736, 0.1869], ["C", "2i", 0.1093, 0.6644, 0.6321], ["C", "2i", 0.1051, 0.011, 0.303], ["C", "2i", 0.2455, 0.4471, 0.3669], ["C", "2i", 0.2346, 0.2284, 0.011], ["C", "2i", 0.2615, 0.3903, 0.4844], ["C", "2i", 0.2564, 0.1609, 0.136], ["C", "2i", 0.2872, 0.0343, 0.37], ["C", "2i", 0.3762, 0.2292, 0.794], ["C", "2i", 0.424, 0.1635, 0.9188], ["C", "2i", 0.4406, 0.1827, 0.2034], ["C", "2i", 0.4557, 0.1197, 0.3194], ["H", "2i", 0.0282, 0.0551, 0.6591], ["H", "2i", 0.0519, 0.9444, 0.8652], ["H", "2i", 0.0359, 0.2337, 0.9901], ["H", "2i", 0.127, 0.2607, 0.677], ["H", "2i", 0.2084, 0.7793, 0.463], ["H", "2i", 0.2099, 0.5422, 0.0225], ["H", "2i", 0.217, 0.812, 0.1363], ["H", "2i", 0.2563, 0.6878, 0.6778], ["H", "2i", 0.2792, 0.3237, 0.0013], ["H", "2i", 0.2962, 0.9874, 0.4614], ["H", "2i", 0.3744, 0.5142, 0.3252], ["H", "2i", 0.3963, 0.5127, 0.1426], ["H", "2i", 0.405, 0.4081, 0.536], ["H", "2i", 0.3849, 0.0667, 0.9264], ["H", "2i", 0.4001, 0.8628, 0.6293], ["H", "2i", 0.4275, 0.7505, 0.8358], ["O", "2i", 0.1437, 0.2231, 0.7668], ["O", "2i", 0.184, 0.5356, 0.8598], ["O", "2i", 0.318, 0.836, 0.0603], ["O", "2i", 0.4587, 0.7182, 0.2733], ["N", "2i", 0.1026, 0.3104, 0.5425], ["N", "2i", 0.223, 0.5167, 0.1117]], "relaxed_in": "r²SCAN+rVV10", "starting_structure": "a measured one from the Crystallography Open Database"}, "ground_state": {"method": "r²SCAN+rVV10", "program": "dft", "energy_above_hull_meV_per_atom": 169, "magnetic_order": "none"}, "notes_on_the_results": {"notes": ["Without the coupling, neither edge is a threefold level that lies clear of the other bands, so no split-off energy is given.", "The remaining notes are on the crystal's structure and ground state.", "Its volume ends 6% smaller than in the measured structure from which it began. The calculation leaves out thermal and zero-point expansion."]}, "run_times": {"this_property": ["r²SCAN single point, 2 runs (74 atoms): 10 s (16 k-points) and 26 s (72 k-points) on 16 vCPUs.", "r²SCAN single point with band energies, 2 runs (74 atoms, 16 k-points): 19 s (bands at 75 k-points) and 23 s (bands at 46 k-points) on 16 vCPUs (AMD EPYC).", "r²SCAN+SOC single point with band energies (74 atoms, 16 k-points, with a search for the band edges over many further k-points): 31 s on 16 vCPUs (AMD EPYC).", "Together these used 29 vCPU-minutes."]}}